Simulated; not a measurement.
{"material": "amorphous SiO₂/largely crystalline HfO₂ with an oxide layer of 50% Tb and 50% W", "family": "dipole layers between amorphous silica and largely crystalline hafnia", "design": {"dopant": "W", "codopant": "Tb", "share": 50}, "added_cations_1e14_per_cm2": {"Tb": 3.63, "W": 3.63}, "method": "Learned potentials made this structure. NEP89 quenched the two films, and PET-MAD relaxed them, and then, with every mass set to 25 u, melted the middle of the stack at 5000 K, held it at 3200 K for 4.5 ps, cooled it to 1400 K in 9 ps and then to 100 K, and relaxed it. r²SCAN in our DFT code at 500 eV (PAW, Γ point, dipole correction) then relaxed it for up to 12 steps, towards 0.12 eV/Å. Atoms tagged 0 stayed where the potentials put them, and those tagged 2 moved as one body. The undoped stacks' and crystalline oxides' values were calculated beforehand in our DFT code, with the same PAW files. A threshold shift is the vacuum step of a blank, which is the same stack with a layer of HfO₂, less this stack's. The learned potential is poor for open 4f shells, so it melted Y in place of Tb, and only the DFT relaxation tells the two apart. There Tb is trivalent, with its 4f electrons held in the core, so their levels are left out of the gap.", "check_against_measurements": "This method missed its check: for six elements, differences between mean shifts were 0.32 V off, where 0.25 was allowed and predicting no change gives 0.44. That supports a large change's direction, and not its size. The other quantities are unchecked. No measured shift was compared for Tb. No measured shift was compared for W.", "limits": "There is no silicon channel, gate metal or fixed charge, and the layer was put at the interface by hand. The potentials have no explicit long-range electrostatics. PET-MAD's energies favour large dipoles more than r²SCAN's do, so it probably exaggerates differences between layers. The slab's free faces can set its gap. The melt's height is fixed by an assumed volume for each oxide, which the added thickness mostly repeats.", "note": "This is one small glass. Its step scatters from glass to glass by 0.6 to 1.2 V, depending on the layer, so only the mean of many is a prediction. A state's shares are as our DFT code divides it among the atoms, and another division would give other shares.", "caution": "Some of these results are doubtful; see the notes after them.", "zero_of_the_shifts": "The blank only adds HfO₂ to HfO₂, which should shift nothing, yet its vacuum step lies 0.26 ± 0.05 V from that of the stack with no layer, for an unknown cause. So the zero of these shifts is unsure by about that much, and those from the blank were mostly more negative than the measured ones. This layer's mean shift is negative from the blank and positive from the stack with no layer, so the calculation doesn't show which way it moves a threshold.", "threshold_shift_of_all_cells_V": {"mean": -0.208, "standard_error": 0.063, "cells": 125, "mean_from_the_stack_with_no_layer": 0.048}, "r2SCAN": {"vacuum_step_hafnia_less_silica_eV": -2.397, "slab_gap_eV": 2.74, "highest_filled_state_shares": {"O": 0.96, "Si": 0.03, "Hf": 0.0, "Tb": 0.01, "W": 0.0}, "lowest_empty_state_shares": {"O": 0.37, "Si": 0.0, "Hf": 0.07, "Tb": 0.01, "W": 0.56}, "threshold_shift_V": 0.501, "largest_force_left_eV_per_angstrom": 0.073, "dopants": {"Tb": {"effective_coordination_number": 5.06, "oxygen_bond_angstrom": 2.252, "share_of_its_oxygens_on_Si": 0.43, "share_of_its_oxygens_on_Hf": 0.62}, "W": {"effective_coordination_number": 4.17, "oxygen_bond_angstrom": 1.798, "share_of_its_oxygens_on_Si": 0.12, "share_of_its_oxygens_on_Hf": 0.59}}, "Si_O_Si_bridges": 41, "oxygens_on_one_Si": 14, "O_O_bonds": 0}, "structure_from_the_learned_potentials": {"cell_angstrom": [10.5, 10.5, 30.0], "elements": "O O O O Si Si O Si Si Si Si O O Si O O O O Si O O O Si O O O Si Si O Si Si Si Si O O O O Si O O O Si O Si O O O O Si O O O O O O Si Si O Si O O O O O Si O O O O Si O O Hf O O O O O O O O O O O O O O Hf O Hf O Hf O O Hf O O O O O Hf Hf O Hf O O O O O Hf O Hf Hf Hf O Hf O Hf O Hf O O O O O O Hf Hf Hf O Hf O O O Hf Hf Hf O O O O Hf Hf O O O Tb O O O W Tb W W O O O O O O Tb O O O W Tb O O O O", "tags": "11100110101111110100100100100100010101110111101110000011010011101010010111211112112221122211221212112121222222211222121212121112221211212112111211111111111111111111111111", "positions_angstrom": [[0.836, 3.837, 11.073], [2.299, 7.72, 12.635], [10.099, 5.278, 13.102], [1.158, 9.436, 7.292], [10.282, 9.322, 8.098], [1.136, 5.206, 18.004], [1.903, 10.41, 12.784], [3.871, 9.848, 6.606], [10.493, 3.853, 12.506], [7.702, 5.45, 6.558], [4.177, 0.094, 9.443], [6.218, 6.598, 11.171], [1.273, 6.323, 10.662], [1.96, 7.842, 14.187], [2.874, 5.202, 12.457], [9.176, 2.861, 12.478], [6.388, 6.367, 6.358], [9.365, 10.12, 16.781], [8.786, 3.986, 8.951], [4.925, 8.612, 6.436], [10.191, 4.756, 9.057], [4.45, 1.598, 8.928], [5.206, 7.167, 7.119], [9.917, 10.093, 12.413], [5.641, 7.363, 8.684], [8.546, 9.056, 5.518], [6.362, 7.442, 12.59], [4.771, 2.083, 7.414], [7.656, 3.997, 5.823], [1.059, 4.929, 9.858], [1.164, 9.407, 5.68], [3.706, 4.853, 8.014], [9.131, 0.048, 5.921], [4.813, 4.999, 9.251], [3.899, 6.18, 7.079], [8.049, 3.436, 10.261], [9.299, 10.493, 7.551], [8.426, 2.176, 11.222], [8.161, 9.542, 10.478], [5.131, 7.456, 13.613], [9.624, 7.906, 7.638], [0.552, 10.154, 13.588], [7.156, 1.192, 11.547], [9.619, 10.177, 10.79], [5.601, 10.047, 10.006], [0.422, 7.996, 5.272], [3.122, 0.161, 10.636], [6.476, 9.112, 12.328], [5.17, 6.455, 9.949], [3.931, 3.467, 7.182], [6.352, 2.299, 7.282], [4.395, 0.877, 6.371], [0.125, 0.099, 5.214], [2.744, 9.601, 5.421], [7.747, 7.049, 13.285], [3.207, 0.61, 12.181], [9.46, 7.758, 6.002], [0.735, 0.618, 14.888], [7.792, 2.586, 6.628], [8.871, 6.288, 5.782], [3.125, 2.265, 12.242], [9.539, 1.263, 10.456], [2.022, 6.504, 15.089], [8.246, 1.367, 5.639], [6.786, 10.136, 11.109], [8.867, 2.793, 7.84], [1.01, 3.191, 13.589], [2.251, 5.004, 8.713], [7.91, 5.144, 8.163], [2.584, 6.567, 11.574], [3.472, 9.816, 8.194], [0.08, 9.461, 9.696], [2.083, 1.837, 19.163], [7.813, 7.127, 16.507], [1.443, 9.388, 24.783], [4.918, 5.486, 16.169], [0.495, 8.599, 14.254], [3.776, 6.996, 10.595], [5.257, 8.066, 16.389], [6.685, 5.89, 24.785], [3.005, 9.46, 21.121], [3.929, 2.862, 18.354], [1.757, 7.638, 22.966], [9.5, 9.393, 24.733], [9.497, 5.897, 24.74], [1.276, 10.408, 19.226], [9.053, 0.661, 19.356], [5.538, 0.64, 24.354], [4.287, 4.147, 22.773], [8.129, 5.893, 23.263], [5.699, 9.199, 20.623], [5.256, 7.235, 20.843], [4.287, 0.64, 22.768], [7.013, 4.142, 22.97], [7.302, 4.357, 20.151], [7.012, 0.641, 22.969], [5.587, 2.746, 16.035], [4.243, 5.9, 24.731], [3.361, 6.849, 20.347], [0.593, 2.007, 20.659], [5.541, 4.142, 24.357], [4.434, 0.443, 20.703], [7.011, 7.642, 22.972], [3.484, 7.004, 16.42], [1.76, 0.64, 22.966], [9.54, 0.642, 22.779], [9.499, 2.391, 24.734], [6.686, 9.392, 24.785], [1.758, 4.144, 22.96], [2.875, 9.389, 23.249], [4.244, 9.393, 24.722], [10.238, 0.086, 20.715], [2.06, 8.425, 19.647], [0.295, 0.64, 24.36], [9.539, 4.144, 22.78], [5.537, 7.641, 24.358], [1.533, 1.805, 17.204], [0.295, 4.14, 24.361], [7.877, 6.075, 21.126], [0.293, 7.639, 24.364], [0.262, 8.534, 20.487], [1.442, 5.886, 24.784], [8.435, 9.528, 21.228], [1.442, 2.394, 24.777], [5.493, 5.181, 20.639], [2.729, 5.6, 17.757], [0.816, 2.784, 15.593], [2.878, 5.891, 23.252], [8.127, 9.392, 23.262], [4.245, 2.392, 24.722], [10.262, 3.856, 20.792], [6.686, 2.391, 24.781], [0.495, 6.592, 18.616], [2.872, 3.314, 15.13], [8.13, 2.391, 23.26], [9.609, 6.877, 20.219], [2.876, 2.393, 23.247], [4.501, 0.258, 12.985], [8.298, 2.899, 21.061], [9.54, 7.638, 22.779], [0.359, 5.723, 21.177], [5.149, 1.38, 17.644], [7.4, 10.157, 19.626], [4.287, 7.64, 22.77], [0.482, 4.502, 16.7], [8.012, 8.127, 19.013], [9.061, 6.307, 14.604], [6.024, 1.206, 19.741], [3.26, 2.196, 20.923], [4.979, 3.863, 13.553], [8.338, 0.87, 16.165], [2.217, 10.266, 16.607], [3.294, 3.66, 13.407], [6.25, 4.333, 16.383], [3.648, 0.39, 18.823], [7.65, 4.668, 15.368], [4.262, 0.356, 16.219], [6.633, 4.291, 18.164], [7.29, 1.557, 17.462], [9.319, 2.292, 15.597], [5.252, 9.524, 14.487], [1.382, 4.029, 19.223], [2.629, 8.345, 17.716], [9.136, 4.8, 19.399], [6.688, 7.921, 17.618], [3.683, 4.585, 19.576], [5.628, 6.959, 18.754], [7.263, 0.121, 14.964], [3.016, 8.753, 15.049], [6.46, 9.756, 17.8]]}, "structure_after_r2SCAN": {"cell_angstrom": [10.5, 10.5, 30.0], "elements": "O O O O Si Si O Si Si Si Si O O Si O O O O Si O O O Si O O O Si Si O Si Si Si Si O O O O Si O O O Si O Si O O O O Si O O O O O O Si Si O Si O O O O O Si O O O O Si O O Hf O O O O O O O O O O O O O O Hf O Hf O Hf O O Hf O O O O O Hf Hf O Hf O O O O O Hf O Hf Hf Hf O Hf O Hf O Hf O O O O O O Hf Hf Hf O Hf O O O Hf Hf Hf O O O O Hf Hf O O O Tb O O O W Tb W W O O O O O O Tb O O O W Tb O O O O", "tags": "11100110101111110100100100100100010101110111101110000011010011101010010111211112112221122211221212112121222222211222121212121112221211212112111211111111111111111111111111", "positions_angstrom": [[0.852, 3.799, 11.036], [2.287, 7.714, 12.572], [10.074, 5.278, 12.965], [1.158, 9.436, 7.292], [10.282, 9.322, 8.098], [1.304, 5.113, 17.949], [1.96, 10.368, 12.766], [3.871, 9.848, 6.606], [10.504, 3.833, 12.458], [7.702, 5.45, 6.558], [4.2, 0.087, 9.421], [6.229, 6.548, 11.148], [1.263, 6.307, 10.643], [2.011, 7.809, 14.132], [2.911, 5.199, 12.404], [9.213, 2.809, 12.465], [6.388, 6.367, 6.358], [9.462, 10.014, 16.664], [8.786, 3.986, 8.951], [4.925, 8.612, 6.436], [10.188, 4.753, 9.047], [4.45, 1.598, 8.928], [5.206, 7.167, 7.119], [9.962, 10.072, 12.402], [5.641, 7.363, 8.684], [8.546, 9.056, 5.518], [6.346, 7.412, 12.543], [4.771, 2.083, 7.414], [7.656, 3.997, 5.823], [1.057, 4.915, 9.839], [1.164, 9.407, 5.68], [3.706, 4.853, 8.014], [9.131, 0.048, 5.921], [4.814, 4.982, 9.247], [3.899, 6.18, 7.079], [8.067, 3.428, 10.269], [9.299, 10.493, 7.551], [8.443, 2.152, 11.207], [8.184, 9.512, 10.484], [5.103, 7.414, 13.55], [9.624, 7.906, 7.638], [0.605, 10.131, 13.56], [7.172, 1.168, 11.527], [9.64, 10.155, 10.782], [5.636, 10.044, 9.952], [0.422, 7.996, 5.272], [3.154, 0.119, 10.62], [6.442, 9.083, 12.27], [5.173, 6.439, 9.928], [3.931, 3.467, 7.182], [6.352, 2.299, 7.282], [4.395, 0.877, 6.371], [0.125, 0.099, 5.214], [2.744, 9.601, 5.421], [7.73, 7.088, 13.276], [3.235, 0.6, 12.145], [9.46, 7.758, 6.002], [0.799, 0.606, 14.848], [7.792, 2.586, 6.628], [8.871, 6.288, 5.782], [3.068, 2.247, 12.177], [9.55, 1.238, 10.44], [2.08, 6.449, 15.003], [8.246, 1.367, 5.639], [6.8, 10.119, 11.07], [8.867, 2.793, 7.84], [1.024, 3.242, 13.576], [2.251, 5.004, 8.713], [7.91, 5.144, 8.163], [2.589, 6.556, 11.522], [3.472, 9.816, 8.194], [0.098, 9.444, 9.693], [2.23, 1.701, 19.08], [7.81, 6.868, 16.469], [1.577, 9.176, 24.655], [5.034, 5.375, 15.981], [0.564, 8.59, 14.255], [3.781, 7.003, 10.556], [5.357, 7.991, 16.265], [6.82, 5.678, 24.658], [3.168, 9.225, 20.989], [4.084, 2.703, 18.246], [1.892, 7.426, 22.839], [9.635, 9.181, 24.606], [9.631, 5.685, 24.613], [1.418, 10.246, 19.1], [9.193, 0.483, 19.233], [5.672, 0.428, 24.227], [4.422, 3.935, 22.645], [8.264, 5.681, 23.136], [5.846, 9.034, 20.528], [5.327, 7.101, 20.735], [4.422, 0.428, 22.64], [7.147, 3.93, 22.842], [7.48, 4.21, 19.982], [7.146, 0.429, 22.842], [5.74, 2.627, 15.925], [4.378, 5.688, 24.604], [3.438, 6.638, 20.279], [0.73, 1.855, 20.553], [5.676, 3.93, 24.23], [4.559, 0.249, 20.577], [7.146, 7.43, 22.845], [3.613, 6.897, 16.268], [1.895, 0.428, 22.838], [9.674, 0.429, 22.652], [9.634, 2.179, 24.607], [6.821, 9.18, 24.658], [1.892, 3.932, 22.833], [3.01, 9.177, 23.122], [4.379, 9.18, 24.595], [10.384, -0.072, 20.583], [2.168, 8.195, 19.518], [0.429, 0.428, 24.233], [9.673, 3.932, 22.653], [5.671, 7.429, 24.231], [1.655, 1.739, 17.149], [0.43, 3.928, 24.234], [8.081, 5.86, 21.048], [0.427, 7.426, 24.237], [0.418, 8.403, 20.445], [1.576, 5.674, 24.656], [8.582, 9.326, 21.097], [1.576, 2.181, 24.65], [5.699, 5.094, 20.539], [2.884, 5.48, 17.626], [0.912, 2.735, 15.552], [3.012, 5.679, 23.125], [8.262, 9.18, 23.134], [4.379, 2.18, 24.594], [10.412, 3.712, 20.674], [6.82, 2.179, 24.654], [0.723, 6.51, 18.622], [2.954, 3.276, 15.059], [8.264, 2.179, 23.133], [9.755, 6.756, 20.213], [3.011, 2.181, 23.12], [4.541, 0.314, 12.952], [8.448, 2.748, 20.903], [9.674, 7.426, 22.652], [0.494, 5.567, 21.124], [5.291, 1.239, 17.532], [7.532, 9.996, 19.51], [4.421, 7.428, 22.642], [0.58, 4.44, 16.675], [8.05, 7.927, 18.924], [9.098, 6.285, 14.526], [6.159, 1.035, 19.667], [3.402, 2.006, 20.837], [5.022, 3.782, 13.414], [8.449, 0.798, 16.087], [2.288, 10.159, 16.572], [3.328, 3.638, 13.329], [6.376, 4.235, 16.226], [3.777, 0.259, 18.708], [7.758, 4.536, 15.178], [4.339, 0.274, 16.131], [6.738, 4.216, 18.022], [7.423, 1.439, 17.426], [9.412, 2.257, 15.593], [5.326, 9.516, 14.409], [1.566, 3.934, 19.157], [2.775, 8.201, 17.612], [9.31, 4.684, 19.272], [6.719, 7.761, 17.538], [3.898, 4.47, 19.405], [5.57, 6.831, 18.612], [7.364, 0.097, 14.866], [3.098, 8.69, 14.975], [6.576, 9.616, 17.698]]}, "notes_on_the_results": {"known_limit": "Where our DFT code holds a lanthanide's 4f shell in the core, it uses pslibrary's PAW files with an added f projector. That projector was set by agreement with VASP, so a repeat in VASP isn't wholly independent. "}, "run_times": ["melt and quench of 2 cells with the learned potential PET-MAD, 64 runs (170 atoms): 2,822 to 5,839 s each on 4 vCPUs (AMD EPYC, Intel Xeon).", "r²SCAN relaxation in our DFT code, 128 runs (170 atoms): 163 to 1,241 s each on 16 vCPUs (AMD EPYC, Intel Xeon).", "HSE06 single point in our DFT code, 3 runs (170 atoms): 606 to 1,069 s each on 16 vCPUs (AMD EPYC, Intel Xeon)."]}